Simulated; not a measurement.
{"formula": "Ti2PtAl3", "space_group": "Cmmm", "property": "magnetic ground state among collinear orders", "method": {"name": "r²SCAN", "program": "dft", "known_error": "On metals with no moment on V to Ni or in an f shell in our tests, it told rightly whether a magnet has a net moment or is an antiferromagnet in 4 of 7, gave moments to 7 of 18 that have no magnetic order, and made weak magnets' moments several times too large. Its competing phases and elements may have used any of our builds. Put on one zero, their energies agreed within 0.13 meV per atom in nine of ten, but about one magnetic run in fifty ended in another state."}, "notes": ["The moments are spins alone, and a site's is that within a sphere whose radius is about 0.4 of its atom's shortest bond.", "The values with spin–orbit coupling rest on a further run, with no atom moved and the spins started along c. All the others leave it out."], "caution": "Some of these results are doubtful; see the notes after them.", "values": {"magnetic_order": "antiferromagnetic", "kind_of_order_is_decided_in_this_method": true, "net_moment_μB_per_formula_unit": 0.0, "site_moments_μB": {"Ti": [0.44, -0.44], "Pt": [0.09, -0.09]}, "with_spin_orbit": {"sizes_of_spin_moments_μB": {"Ti": 0.45}}, "without_it_on_the_same_k_points": {"sizes_of_spin_moments_μB": {"Ti": 0.46}}, "list_of_orders": [{"order": "the ground state's order (spins opposed in half of the Ti–Ti pairs at 2.78 Å, none at 3.99 Å and none at 4.02 Å)", "energy_meV_per_magnetic_atom": -13.9}, {"order": "spins opposed in none of the Ti–Ti pairs at 2.78 Å, all at 3.99 Å and none at 4.02 Å (0.3 μB on Ti)", "energy_meV_per_magnetic_atom": -5.0}, {"order": "spins opposed in none of the Ti–Ti pairs at 2.78 Å, all at 3.99 Å and all at 4.02 Å (0.3 μB on Ti)", "energy_meV_per_magnetic_atom": -1.3}, {"order": "parallel spins (0.2 μB on Ti)", "energy_meV_per_magnetic_atom": 0}]}, "structure": {"cell": {"a": 3.812, "b": 12.035, "c": 4.024}, "sites": [["Ti", "4i", 0, 0.3338, 0], ["Pt", "2c", 0.5, 0, 0.5], ["Al", "2a", 0, 0, 0], ["Al", "4j", 0, 0.1608, 0.5]], "relaxed_in": "r²SCAN", "starting_structure": "a calculated one, made by putting other elements into a structure from the Materials Project or the Crystallography Open Database and relaxing it with the learned potential PET-OMat"}, "ground_state": {"method": "r²SCAN", "program": "dft", "energy_above_hull_meV_per_atom": 41}, "notes_on_the_results": {"notes": ["By their coarse meshes of k-points, the list's energies can be several meV off.", "The crystal lies 41 meV per atom above another structure of this formula, one from Alexandria in space group P6_3/mmc.", "Spins are opposed in half of the Ti–Ti pairs at 2.78 Å and in all at 3.81 Å. The spins form (110) layers 1.2 to 2.4 Å apart, two up and two down. DFT often gives a metal weak moments that the real one lacks, so this one's may not be real.", "This is the lowest state found from 13 collinear starts. The list's distances and energies, per Ti, are from rougher runs with fewer k-points, on the structure relaxed from parallel spins. With the two compared states relaxed and with the full k-points, this state lies 14.9 meV per Ti below parallel spins. The list leaves out further states, from +1.1 up."]}}